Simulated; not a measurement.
{"material": "Pm-3m TbHg(110) on Pbcn V₂C(110)", "family": "joints between two conductors", "design": {"substrate": "V2C", "film": "TbHg", "fit": 1}, "method": "One abrupt interface between two stoichiometric slabs in vacuum, at 0 K, with the film strained to the substrate. Indices are on the axes of each space group's standard setting. Each crystal was relaxed beforehand in r²SCAN+rVV10 in VASP. The learned potential PET-MAD ranked its faces and endings, and with D3 chose the arrangement, and but for magnetic metals and some other magnets set the film's thinning and inner displacements and each slab's far face, which DFT holds as they are. r²SCAN+rVV10 in our DFT code (PAW, 480 eV, dipole correction) relaxed up to 6 Å on each side of the interface, and the same atoms of each slab alone, for up to three pairs of endings. The values are those of the pair with the highest work of separation less the cost of its two cuts, which is the potential's less what the bare slabs gain in DFT.", "check_against_measurements": {"summary": "The works were compared with published values for 30 pairs. The 6 pairs of solid elements, whose values rest on estimated surface energies, were 0.27 J/m² off (root mean square), but the 24 of a metal on a carbide, nitride or boride, mostly measured as liquid drops and then raised by 28% (the median by which the solid metals' calculated surface energies exceed their liquids' measured surface tensions), were 1.3 J/m² too high on average, and their differences hardly beat predicting none (1.15 against 1.26 J/m²). The work functions of 41 faces, nearly all of elements, were 0.31 eV off, and 0.11 eV too low on average. Works between other compounds, and the distance, are unchecked. About a fifth of the library was added after this comparison: most of its magnets, ordered alloys and semimetals, every crystal of over 24 atoms, and those with Pr, Nd or a noble gas.", "properties": {"work of separation": {"bar": "missed, with an error in a change of 1.18 J/m², against a bar of 0.45 and 1.44 for predicting no change", "least_change_taken_as_resolved": "1.45 J/m²"}, "contact potential": {"bar": "missed, with an error in a change of 0.41 eV, against a bar of 0.30 and 0.82 for predicting no change", "least_change_taken_as_resolved": "0.45 eV"}}}, "known_limit": "Where our DFT code holds a lanthanide's 4f shell in the core, it uses pslibrary's PAW files with an added f projector. That projector was set by agreement with VASP, so a repeat in VASP isn't wholly independent.", "warnings": ["The 4f electrons of Tb are held in the core, as for a trivalent atom, by pslibrary's PAW files with an added f projector that was set by agreement with VASP.", "Nothing tests how far the two crystals would react in time, or whether this interface could be grown. Other faces, endings or oxygen contents can give very different values."], "substrate": {"formula": "V2C", "space_group": "Pbcn", "lattice_lengths_A": [4.504, 5.737, 4.997], "face": "(110)", "cells_in_the_ending": 1, "outer_planes_before_relaxing": "V₂, V₂C₂ at 0.9 Å, V₂C₂ at 1.8 Å, V₂ at 2.7 Å", "on_the_relaxed_bare_face": "each element's outermost atom lies at a depth of 0.0 Å for V and 0.5 Å for C", "bare_work_function_eV": 3.25}, "film": {"formula": "TbHg", "space_group": "Pm-3m", "lattice_lengths_A": [3.695, 3.695, 3.695], "face": "(110)", "cells_in_the_ending": 1, "outer_planes_before_relaxing": "TbHg, TbHg at 2.6 Å", "on_the_relaxed_bare_face": "each element's outermost atom lies at a depth of 0.0 Å for Tb and 0.2 Å for Hg", "note": "The lattice lengths are the unstrained crystal's, and the bare levels the strained film's.", "bare_work_function_eV": 3.58}, "fit": "2 cells of TbHg(110) on 1 of V₂C(110), with [1-10] along [001], in 36.4 Å² and 68 atoms; the film is strained by −1.3% and −4.4% in the plane and +2.2% along its normal", "values": {"work_of_separation_J_per_m2": 3.49, "shortest_distance_across_A": 2.43, "contact_potential_eV": 0.33}, "standard_errors": {}, "definitions": {"work_of_separation_J_per_m2": "The energy to part the interface into two relaxed slabs, with the film still strained.", "shortest_distance_across_A": "The shortest distance between an atom of the substrate and one of the film.", "contact_potential_eV": "The film's work function less the substrate's, on the bare faces that join."}, "search": ["the learned potential PET-MAD, with D3's dispersion, relaxed 30 placings of 3 pairs of endings, and has a work of separation of 3.54 J/m² for this one", "V₂C ends, before relaxing and in one cell of its face, in V₂, V₂C₂ at 0.9 Å, V₂C₂ at 1.8 Å, V₂ at 2.7 Å", "TbHg ends, before relaxing and in one cell of its face, in TbHg, TbHg at 2.6 Å", "the potential has no spin, and was given Y in place of Tb"], "other_endings": ["in the same DFT with V₂C ending in V₂C₂, V₂C₂ at 1.0 Å, V₂ at 1.8 Å, V₂ at 2.7 Å, which ranks 0.65 J/m² behind: contact potential −0.90 eV and work of separation 3.06 J/m², with a bare work function of 4.49 eV for V₂C and Tb–C nearest across (its joined cell's furthest atom, of Tb, moved 0.77 Å; less sure, for a slab that may have changed form)", "in the same DFT with V₂C ending in V₂, V₂ at 0.9 Å, V₂C₂ at 1.7 Å, V₂C₂ at 2.7 Å, which ranks 0.68 J/m² behind: contact potential −0.23 eV and work of separation 3.03 J/m², with a bare work function of 3.81 eV for V₂C and Tb–V nearest across (its joined cell's furthest atom, of V, moved 0.60 Å)"], "bonding": "shortest distance across 2.43 Å (Tb–C, the film's atom first); contacts within 1.17 times their covalent radii and 0.7 Å of both atoms' shortest: Tb–C 5.5 per nm² at 2.43 Å, Hg–V 16.5 per nm² at 2.71–3.25 Å, Tb–V 11.0 per nm² at 2.88–3.12 Å", "structure": {"cell_A": [[4.997, 0.0, 0.0], [0.0, 7.294, 0.0], [0.0, 0.0, 40.32]], "symbols": "V V V V C C C C V V V V V V V V C C C C V V V V V V V V C C C C V V V V V V V V C C C C V V V V Tb Hg Tb Hg Tb Hg Tb Hg Tb Hg Tb Hg Tb Hg Tb Hg Tb Hg Tb Hg", "substrate_atoms": 48, "positions_from_the_learned_potential_A": [[2.12, 1.08, 7.32], [0.38, 4.74, 7.32], [2.96, 3.58, 8.15], [4.54, 7.23, 8.16], [3.79, 1.78, 7.87], [3.71, 5.43, 7.87], [1.26, 0.61, 8.97], [1.25, 4.25, 8.96], [2.09, 6.07, 8.87], [0.41, 2.43, 8.86], [2.92, 1.36, 9.81], [4.58, 5.0, 9.81], [2.12, 3.82, 10.7], [0.38, 0.18, 10.7], [2.87, 6.4, 11.53], [4.63, 2.75, 11.53], [3.75, 4.57, 11.58], [3.75, 0.92, 11.58], [1.25, 3.42, 12.46], [1.25, 7.07, 12.46], [2.12, 1.59, 12.52], [0.38, 5.23, 12.52], [2.88, 4.18, 13.35], [4.62, 0.53, 13.35], [2.12, 6.58, 14.23], [0.38, 2.93, 14.23], [2.88, 1.88, 15.06], [4.62, 5.52, 15.06], [3.75, 0.04, 15.12], [3.75, 3.69, 15.12], [1.24, 6.19, 15.99], [1.25, 2.54, 15.99], [2.12, 4.36, 16.04], [0.37, 0.71, 16.04], [2.87, 6.94, 16.88], [4.63, 3.29, 16.88], [2.12, 2.08, 17.75], [0.37, 5.73, 17.75], [2.85, 4.68, 18.67], [4.65, 1.03, 18.68], [3.77, 2.86, 18.61], [3.73, 6.51, 18.61], [1.28, 1.7, 19.61], [1.21, 5.34, 19.61], [2.07, 7.16, 19.55], [0.43, 3.51, 19.54], [2.97, 2.41, 20.27], [4.52, 6.06, 20.27], [1.24, 5.48, 33.0], [3.74, 0.01, 32.8], [3.75, 5.47, 30.15], [1.25, 0.01, 30.37], [1.25, 5.47, 27.55], [3.75, 7.29, 27.55], [3.79, 5.54, 24.88], [1.27, 0.02, 24.88], [1.59, 5.09, 22.01], [3.43, 0.04, 22.38], [1.24, 1.83, 33.0], [3.74, 3.66, 32.8], [3.75, 1.82, 30.15], [1.25, 3.65, 30.37], [1.25, 1.82, 27.55], [3.75, 3.65, 27.55], [3.7, 1.9, 24.88], [1.22, 3.67, 24.88], [0.9, 1.45, 22.01], [4.05, 3.68, 22.38]], "relaxed_positions_A": [[2.12, 1.08, 7.32], [0.38, 4.74, 7.32], [2.96, 3.58, 8.15], [4.54, 7.23, 8.16], [3.79, 1.78, 7.87], [3.71, 5.43, 7.87], [1.26, 0.61, 8.97], [1.25, 4.25, 8.96], [2.09, 6.07, 8.87], [0.41, 2.43, 8.86], [2.92, 1.36, 9.81], [4.58, 5.0, 9.81], [2.12, 3.82, 10.7], [0.38, 0.18, 10.7], [2.87, 6.4, 11.53], [4.63, 2.75, 11.53], [3.75, 4.57, 11.58], [3.75, 0.92, 11.58], [1.25, 3.42, 12.46], [1.25, 7.07, 12.46], [2.12, 1.59, 12.52], [0.38, 5.23, 12.52], [2.88, 4.18, 13.35], [4.62, 0.53, 13.35], [2.12, 6.58, 14.23], [0.38, 2.93, 14.23], [2.88, 1.88, 15.06], [4.62, 5.52, 15.06], [3.75, 0.04, 15.12], [3.75, 3.69, 15.12], [1.24, 6.2, 16.0], [1.25, 2.56, 16.0], [2.12, 4.37, 16.06], [0.38, 0.72, 16.06], [2.87, 6.96, 16.89], [4.63, 3.31, 16.89], [2.12, 2.07, 17.76], [0.38, 5.72, 17.76], [2.83, 4.69, 18.66], [4.66, 1.04, 18.66], [3.76, 2.86, 18.61], [3.73, 6.5, 18.61], [1.28, 1.7, 19.63], [1.22, 5.35, 19.63], [2.09, 7.15, 19.57], [0.41, 3.51, 19.57], [2.96, 2.42, 20.29], [4.54, 6.07, 20.29], [1.24, 5.47, 33.04], [3.74, 0.0, 32.84], [3.75, 5.46, 30.19], [1.25, -0.0, 30.41], [1.25, 5.46, 27.58], [3.75, 7.28, 27.58], [3.79, 5.58, 24.87], [1.28, 0.05, 24.96], [1.61, 5.04, 22.0], [3.41, 0.01, 22.41], [1.24, 1.82, 33.04], [3.74, 3.65, 32.84], [3.75, 1.81, 30.19], [1.25, 3.64, 30.41], [1.25, 1.81, 27.58], [3.75, 3.64, 27.58], [3.7, 1.93, 24.87], [1.21, 3.7, 24.96], [0.89, 1.39, 22.0], [4.08, 3.66, 22.41]], "largest_force_eV_per_A": 0.02}, "run_times": ["structure search with the learned potential PET-MAD and D3 (68 atoms): 179 s on 16 vCPUs (AMD EPYC).", "r²SCAN+rVV10 relaxation of a slab in our DFT code, 7 runs (20 to 68 atoms): 37 to 281 s each on 16 vCPUs (AMD EPYC, Intel Xeon).", "r²SCAN+rVV10 single point of a slab in our DFT code, 7 runs (20 to 68 atoms): 37 to 440 s each on 16 vCPUs (AMD EPYC, Intel Xeon)."]}